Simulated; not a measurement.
{"property": "capture of carriers at a defect's level", "host": "monoclinic HfO₂", "formula": "HfO2", "space_group": "P2_1/c", "defect": "Os on a site of Hf", "symbol": "Os_Hf", "level": "(0/-1)", "series": ["Capture at the levels of Os_Hf in monoclinic HfO₂", "Capture at the (0/-1) level of Os_Hf in monoclinic HfO₂, alone and with a neighbouring defect", "Capture at the (0/-1) level of defects on a site of Hf in monoclinic HfO₂", "Capture at the (0/-1) level of Os on a cation's site, in several hosts"], "method": "Every value is calculated by DFT, and not measured, in our plane-wave PAW DFT code. Each is under its method's name: the screened hybrid HSE06; DD-r²SCAN, which is r²SCAN with a share of 1/ε∞ = 0.22 of unscreened exact exchange; the middle-range hybrid HISS; or plain r²SCAN, whose gap is too narrow. The cell has 144 sites, on r²SCAN's lattice, with one mean-value k-point and smooth cutoffs centred on 510 eV (HSE06 and HISS) and 540 eV (DD-r²SCAN and r²SCAN). Each charge's start came from a search of many sites, shapes and spins in r²SCAN and HSE06. HSE06 relaxed those starts. To find two states that a downhill path joins, one charge's structure is then given the other charge and relaxed. Each method relaxed both states at those spins, and followed each along the line through the minima, with closed shells kept unpolarised. Lower electronic states were searched for at both minima's structures, and not at the other points. The points take a looser SCF tolerance than the default, which moved a test's energy by under 0.2 meV. Where the carrier leaves its orbital on the defect, the difference of the two curves is extended as a straight line. Levels have Kumagai and Oba's correction (Phys. Rev. B 89, 195205), and count from that method's own band edges. The ions beyond the cell are added, as a second vibration that a point charge displaces, to the relaxation energies, Huang–Rhys factors, light, barriers and cross-sections. Cross-sections follow Alkauskas, Yan and Van de Walle (Phys. Rev. B 90, 075202), on each method's anharmonic curves. All take HSE06's electron–phonon coupling with the bands within 26 meV of the edge, uncorrected for the cell's charge, and a point charge's Sommerfeld factor at HSE06's harmonic mean mass. That analysis is by our own code. There is no spin–orbit coupling, dispersion term, vibrational entropy or narrowing of the gap by vibrations.", "lab_check": {"result": "This kind missed most of the marks that were set before it was compared with measurements. Only its levels passed. The figures are HSE06's, mostly for Si, Ge and GaN, and no gate oxide or silicon nitride was checked.", "levels": "Passed in HSE06 and DD-r²SCAN, and missed in the other two. 55 of 57 were found, and missed by 0.13 eV on average (10% of the gap), and by up to 0.67. DD-r²SCAN's missed by 0.13, HISS's by 0.18 and r²SCAN's by 0.28. Differences within a host missed by 0.14 eV, which is 90% of their mean size, though those over 0.2 eV had the right sign in 93% of pairs. The only three in oxides (Ga₂O₃ and ZnO) were all about 0.4 eV too shallow (34 to 71% of their depth). HSE06's gaps of GaN and AlN are 8% too narrow, and the other hybrids' 5 to 16% too wide. Oxides' gaps may be further off.", "relaxation_energies": "Missed. 20 were too large by 0.17 eV on average (53% of the measured mean), as an offset and not a factor, and the other hybrids' were larger still. In GaN about 0.07 eV of that comes from how the measured ones are defined. Changes within a host were good to 28%, and those over 0.1 eV had the right sign in 96% of pairs. Ten phonon energies were 37% too low, largely as they leave out the ions beyond the cell.", "light": "Missed. All 16 energies were too low, by 0.45 eV on average (17%; DD-r²SCAN's missed by 12% and HISS's by 11%) and by up to 1.3 in ZnO, though changes over 0.2 eV within a host all had the right sign. Ten widths in GaN were within 11% on average, but their order was unreliable.", "cross_sections": "Missed badly. 30 of 44 got a value. The 16 that release under three times their relaxation energy were off by a median factor of 10, and by up to 10⁵. The other 14 were off by a median factor of about 6,000, and by up to 10¹⁰ or more, nearly all too low, as were all 7 at attractive centres.", "barriers": "Missed. The cross-sections' own had a value for only 11, which missed by 0.02 eV on average, or as much as their size. Of the 16 classical barriers on the curves, 8 were under 0.1 eV, and the rest were 0.12 to 2.3 eV. So a high barrier or a small cross-section here doesn't show that the real capture is slow."}, "known_error": "A random sample, of 69 levels of 25 defects, was repeated in HSE06 in a cell about twice as large, at one k-point. In gaps over 2 eV the levels moved by 0.3% of the gap on average, the relaxation energies by 1.5% of their mean and the barriers by 5% of theirs. In narrower gaps those were 1.3%, 7% and 27%, the last mostly in a few cases. Cross-sections typically moved under twofold, but at worst by over 10⁵ (in Ge). By the later, fuller set of those repeats, about one in nine distances between the minima, and one in seven Huang–Rhys factors, moved by 10% or more. Searching 26 crossings in all coordinates changed their barriers by about 20% of their mean, and lowered 5 by over 0.1 eV. In a small cell, VASP's HSE06 repeated 172 sums of the two relaxation energies to 0.3% of their mean in the wider gaps, and to 0.5% in the narrower. In one more it ended in another electronic state, and was 55% higher. A barrier that rests on an extended curve is rough. Searching 47 defects again, with three times the random moves, found a state that was over 0.1 eV lower at 5 of their 154 stable charges (3%), all in oxides.", "definitions": "Q is the mass-weighted distance along the straight line from the higher charge's minimum (x = 0) to the lower's (x = 1). A charge's relaxation energy is its energy at the other's structure above its own minimum. Its phonon energy is from the cell's curvature along Q about that minimum, and its Huang–Rhys factor counts the phonons in its relaxation. A barrier on the curves is the least classical energy at which the two states meet, with the carrier at its band's edge. Tunnelling or a crossing off the line can make a real activation energy far lower, and a repulsive centre's field adds to it. Marcus's is (released − λ)²/4λ, for the mean relaxation energy λ, where the two are within twofold. A capture is inverted if it releases more than the final charge's relaxation energy. Light's energies are vertical ones, between the level and that band's edge. They're given where they lie in the gap and both charges keep the carrier on the defect, and don't show that it glows. A width is at half height, for a Gaussian. It takes one vibration along the line for all those in the cell, and so is narrower than they would give wherever soft and stiff ones both take part. A cross-section is for direct capture by many phonons alone, into one final structure, and is the coefficient over √(3kT/m), with the density-of-states mass. It leaves out capture through excited or hydrogen-like states, other vibrations, Auger capture and light, so a real one can be far larger. The carrier is taken to be in its band, though many oxides trap holes by themselves. A host's atom between the sites, with an empty site beside it, has sometimes just swung aside by about 1 Å, with its bonds whole. A small v is a vacancy.", "notes_with_values_in_HSE06_unless_they_name_another_method": ["In this host HSE06 traps a hole with no defect, about 0.11 eV from its band's edge. So a defect binds one only by as much as its level is deeper than that.", "Some of these results are doubtful; see the notes after them."], "band_gap_eV": {"HSE06": 5.72, "DD-r²SCAN": 6.58, "HISS": 6.58, "r²SCAN": 4.59}, "level_above_valence_band_eV": {"HSE06": 3.55, "DD-r²SCAN": 3.97, "HISS": 4.07, "r²SCAN": 2.86}, "distance_between_the_minima_u½Å": {"HSE06": 1.52, "DD-r²SCAN": 1.6, "HISS": 1.55, "r²SCAN": 1.53}, "longest_move_of_an_atom_Å": {"HSE06": 0.11, "DD-r²SCAN": 0.14, "HISS": 0.13, "r²SCAN": 0.12}, "part_of_each_relaxation_energy_from_ions_beyond_the_cell_eV": 0.28, "states": [{"charge": 0, "net_spin_μB": 2, "structure_in_HSE06": "One Os lies on a 7-fold site of Hf, with 6 O at 1.94 to 2.16 Å.", "relaxation_energy_eV": {"HSE06": 0.85, "DD-r²SCAN": 0.89, "HISS": 0.92, "r²SCAN": 0.78}, "phonon_energy_meV": {"HSE06": 46, "DD-r²SCAN": 46, "HISS": 48, "r²SCAN": 43}, "Huang_Rhys_factor": {"HSE06": 16.0, "DD-r²SCAN": 17.0, "HISS": 17.0, "r²SCAN": 15.0}}, {"charge": -1, "net_spin_μB": 1, "structure_in_HSE06": "One Os lies on a 7-fold site of Hf, with 6 O at 2.00 to 2.21 Å.", "relaxation_energy_eV": {"HSE06": 0.84, "DD-r²SCAN": 0.9, "HISS": 0.93, "r²SCAN": 0.77}, "phonon_energy_meV": {"HSE06": 45, "DD-r²SCAN": 45, "HISS": 47, "r²SCAN": 42}, "Huang_Rhys_factor": {"HSE06": 16.0, "DD-r²SCAN": 17.0, "HISS": 17.0, "r²SCAN": 15.0}}], "electron_capture": {"reaction": "Os_Hf(0) + e⁻ → Os_Hf(-1)", "centre": "neutral", "energy_released_eV": {"HSE06": 2.17, "DD-r²SCAN": 2.61, "HISS": 2.5, "r²SCAN": 1.72}, "Marcus's_barrier_eV": {"HSE06": 0.52, "DD-r²SCAN": 0.82, "HISS": 0.67, "r²SCAN": 0.29}, "emitted_light_eV": {"HSE06": 1.33, "DD-r²SCAN": 1.71, "HISS": 1.57, "r²SCAN": 0.95}, "its_width_at_0_K_eV": {"HSE06": 0.52, "DD-r²SCAN": 0.53, "HISS": 0.55, "r²SCAN": 0.49}, "absorbed_light_that_frees_the_carrier_eV": {"HSE06": 3.01, "DD-r²SCAN": 3.49, "HISS": 3.42, "r²SCAN": 2.5}, "direct_multiphonon_cross_section_at_300_K_cm²": {"HSE06": 5.7e-20, "DD-r²SCAN": 3e-22, "HISS": 5e-21, "r²SCAN": 4.5e-18}, "its_range_among_the_hybrids_in_decades": 2.3, "in_HSE06": {"coupling_eV_per_u½Å": 0.018, "coupling_taken_at": "Os_Hf(-1)", "Sommerfeld_factor_at_300_K": 1.0, "coefficient_at_300_K_cm³_per_s": 5.3e-13, "cross_section_cm²": {"150 K": 2.3e-20, "450 K": 2.1e-19}, "its_activation_energy_near_300_K_eV": 0.07}}, "hole_capture": {"reaction": "Os_Hf(-1) + h⁺ → Os_Hf(0)", "centre": "attractive", "energy_released_eV": {"HSE06": 3.55, "DD-r²SCAN": 3.97, "HISS": 4.07, "r²SCAN": 2.86}, "barrier_rests_on_an_extended_curve_in": "HSE06, DD-r²SCAN, HISS and r²SCAN", "barrier_on_the_curves_eV": {"DD-r²SCAN": "over 2.5", "HISS": "over 2.5"}, "Marcus's_barrier_eV": {"HSE06": 2.18, "DD-r²SCAN": "over 2.5", "HISS": "over 2.5", "r²SCAN": 1.4}, "emitted_light_eV": {"HSE06": 2.71, "DD-r²SCAN": 3.09, "HISS": 3.15, "r²SCAN": 2.08}, "its_width_at_0_K_eV": {"HSE06": 0.51, "HISS": 0.53, "r²SCAN": 0.49}, "absorbed_light_that_frees_the_carrier_eV": {"HSE06": 4.39, "DD-r²SCAN": 4.87, "HISS": 5.01, "r²SCAN": 3.64}, "doubts_on_the_cross_section": "In HSE06 the capture releases over three times its relaxation energy, where one vibration gives far too little, and other routes usually take over. An attractive centre often captures much faster through its hydrogen-like states.", "direct_multiphonon_cross_section_at_300_K_cm²": {"HSE06": "under 1e-24", "DD-r²SCAN": "under 1e-24", "HISS": "under 1e-24", "r²SCAN": 1.8e-24}, "in_HSE06": {"coupling_eV_per_u½Å": 0.028, "coupling_taken_at": "Os_Hf(0)", "Sommerfeld_factor_at_300_K": 15.0}}, "agreement_between_methods": {"the_level_lies": {"in the gap's upper half": "HSE06, DD-r²SCAN, HISS and r²SCAN"}, "the_lower_barrier_on_the_curves_is": {"the electron's": "HSE06, DD-r²SCAN, HISS and r²SCAN"}, "the_electron's_capture_is": {"inverted": "HSE06, DD-r²SCAN, HISS and r²SCAN"}, "the_hole's_capture_is": {"inverted": "HSE06, DD-r²SCAN, HISS and r²SCAN"}, "range_of_λ_among_the_hybrids_as_percent_of_its_mean": 9}, "atoms_in_HSE06": {"orbital_that_takes_the_carrier": "By Löwdin's projections at x = 0.5 and one k-point, which can make like atoms differ, it has 75% on Os1 (mostly d) and 5% on O3 (mostly p), and 1% on the half of the atoms that is furthest from the defect.", "bonds_and_near_distances_that_change_most_Å_from_0_to_-1": ["O3–Os1 2.005 → 2.105", "Hf3–O3 2.108 → 2.023", "O5–Os1 2.092 → 2.171", "O5–Hf1 2.251 → 2.182", "O1–Os1 1.939 → 2.002", "Hf2–O3 2.166 → 2.107"], "columns": "atom | place at x = 0, in Å from the defect's middle | move to x = 1, in Å | moments at x = 0 and 1, in μB | Bader charges likewise", "nearest_atoms": ["Os1 | 0.00 0.00 0.00 | 0.04 0.01 0.00 | 1.52 0.82 | 2.09 1.67", "O1 | -1.63 1.04 -0.10 | -0.06 -0.02 0.01 | 0.10 0.03 | -1.23 -1.26", "O2 | -0.70 -0.76 -1.69 | 0.00 -0.02 -0.01 | 0.04 0.03 | -1.24 -1.27", "O3 | -1.01 -1.49 0.88 | -0.05 -0.04 0.03 | 0.08 0.00 | -1.26 -1.29", "O4 | 1.09 1.45 -1.01 | 0.05 0.06 -0.01 | 0.03 0.00 | -1.33 -1.34", "O5 | 1.59 -1.15 -0.73 | 0.09 -0.03 -0.06 | 0.05 0.02 | -1.33 -1.35", "O6 | 0.70 1.30 1.58 | 0.02 0.04 0.04 | 0.03 0.01 | -1.33 -1.35", "O7 | 1.34 -1.25 1.98 | 0.01 0.00 -0.01 | 0.04 0.04 | -1.36 -1.36", "Hf1 | 2.72 0.35 -1.98 | -0.02 0.00 0.01 | 0.01 0.00 | 2.77 2.77", "Hf2 | -0.32 -2.20 2.80 | -0.02 0.01 -0.03 | 0.01 0.01 | 2.77 2.76", "Hf3 | -2.77 -2.63 0.62 | 0.02 0.01 0.01 | 0.01 0.00 | 2.77 2.76"]}, "curves_in_HSE06": {"columns": "x | Q in u½Å | the cell's energy in eV above its own minimum, of Os_Hf(0) | of Os_Hf(-1). Brackets mark a point that the curve leaves out, as one charge's electrons are changing their state there or before it, and a dash one that wasn't obtained.", "points": ["-2.05 | -3.12 | 2.607 | (4.826)", "-1.52 | -2.31 | 1.406 | 3.509", "-1.00 | -1.53 | 0.606 | 2.234", "-0.49 | -0.75 | 0.144 | 1.241", "0.00 | 0.00 | 0.000 | 0.556", "0.25 | 0.38 | 0.036 | 0.313", "0.50 | 0.76 | 0.143 | 0.139", "0.75 | 1.14 | 0.319 | 0.035", "1.00 | 1.52 | 0.561 | 0.000", "1.50 | 2.29 | 1.236 | 0.139", "2.04 | 3.11 | (2.240) | 0.599", "2.59 | 3.95 | – | 1.400", "3.17 | 4.83 | – | 2.600"]}, "host_crystal": {"primitive_cell_Å": ["5.1136 0.0000 -0.0068", "0.0000 5.1816 0.0000", "-0.8647 0.0000 5.2237"], "supercell_matrix": [[-1, 2, -1], [1, 2, 1], [2, -1, -1]], "nearest_image_Å": 12.4, "means_over_directions_in_r²SCAN": {"optical_permittivity": 4.55, "static_permittivity": 17.6, "mean_longitudinal_optical_phonon_meV": 83}, "masses_of_one_band_and_valley_in_HSE06": {"electron": {"density_of_states": 1.6, "harmonic_mean": 1.3}, "hole": {"density_of_states": 3.1, "harmonic_mean": 2.7}}}, "notes_on_the_results": {"notes_with_values_in_HSE06_unless_they_name_another_method": ["In DD-r²SCAN the carrier changes its orbital on the defect between the minima. The curves keep to one orbital, so barriers beyond that change are less sure."]}, "run_times": ["HSE06 relaxation and search for lower electronic states in our DFT code, 3 runs (144 atoms): 44 to 74 s each on one H200.", "HSE06 in our DFT code: both charges' relaxations, the points of both curves, and the searches for lower electronic states (144 atoms): 417 s on one H200.", "HSE06 relaxation of the perfect supercell, and band edges in the primitive cell, in our DFT code (144 atoms): 19 s on one H200.", "HSE06 electron–phonon couplings with the band edges in our DFT code (144 atoms): 243 s on one H200.", "DD-r²SCAN in our DFT code: both charges' relaxations, the points of both curves, and the searches for lower electronic states (144 atoms): 635 s on one H100.", "DD-r²SCAN relaxation of the perfect supercell, and band edges in the primitive cell, in our DFT code (144 atoms): 17 s on one H200.", "HISS in our DFT code: both charges' relaxations, the points of both curves, and the searches for lower electronic states (144 atoms): 568 s on one H200.", "HISS relaxation of the perfect supercell, and band edges in the primitive cell, in our DFT code (144 atoms): 49 s on one H200.", "r²SCAN in our DFT code: both charges' relaxations, the points of both curves, and the searches for lower electronic states (144 atoms): 1,717 s on 32 vCPUs (AMD EPYC).", "r²SCAN relaxation of the perfect supercell, and band edges in the primitive cell, in our DFT code (144 atoms): 20 s on 32 vCPUs (AMD EPYC)."]}